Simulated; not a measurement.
{"formula": "YBi2TaO7", "space_group": "Imma", "property": "refractive index and optical absorption", "method": {"name": "r²SCAN with spin–orbit coupling, by independent particles, with the shift that would give HSE06's gap without the coupling, and without excitons, local fields or phonons", "program": "dft", "known_error": "In our tests it missed 15 measured gaps of compounds of Tl, Pb or Bi by 0.4 eV on average, mostly too low, and eight refractive indices were 4% too high."}, "notes": ["Each transition is smeared by 0.1 eV, which limits how well an onset is placed.", "The onsets share the error of HSE06's gap. In our tests on 25 oxides of early transition metals to which it gave 2 to 4 eV, HSE06 missed the measured gap, mostly an edge of absorption, by 0.4 eV on average, and was usually too wide.", "The remaining notes are on the crystal's structure and ground state.", "With spin–orbit coupling a gap in r²SCAN is usually too narrow, so it needn't be nearer the real one than the gap without."], "values": {"refractive_index_at_long_wavelengths": 2.41, "electronic_permittivity": 5.79, "refractive_index_at_589_nm": 2.55, "refractive_index_at_589_nm_by_polarisation": {"along a": 2.57, "along b": 2.58, "along c": 2.5}, "birefringence_at_long_wavelengths": 0.075, "birefringence_at_589_nm": 0.081, "abbe_number": 12, "onset_of_direct_absorption_at_1_per_μm_eV": 3.07, "onset_above_band_gap_eV": 0.3, "onset_of_direct_absorption_at_10_per_μm_eV": 3.61, "direct_absorption_at_589_nm_per_μm": 0, "efficiency_of_an_ideal_solar_cell_0.5_μm_thick_by_direct_absorption_percent": 3.8}, "structure": {"cell": {"a": 7.599, "b": 7.675, "c": 10.812}, "sites": [["Y", "4c", 0.25, 0.25, 0.25], ["Bi", "4a", 0, 0, 0], ["Bi", "4d", 0.25, 0.25, 0.75], ["Ta", "4b", 0, 0, 0.5], ["O", "4e", 0, 0.25, 0.1406], ["O", "4e", 0, 0.25, 0.5191], ["O", "4e", 0, 0.25, 0.8691], ["O", "16j", 0.1918, 0.0119, 0.3734]], "relaxed_in": "r²SCAN", "starting_structure": "a calculated one from the Materials Project"}, "ground_state": {"method": "r²SCAN", "program": "dft", "energy_above_hull_meV_per_atom": 76, "magnetic_order": "none"}, "notes_on_the_results": {"notes": ["Every transition is moved up by 0.70 eV, which without the coupling would make the least direct gap 3.52 eV, as in HSE06. The coupling narrows r²SCAN's least direct gap by 0.59 eV, to 2.23 eV, which the shift makes 2.93 eV. It narrows r²SCAN's band gap by 0.59 eV, and the same change turns the 3.37 eV in HSE06 into 2.78 eV.", "Some polarisation reaches 1 per μm at 3.01 eV, and at 3.18 eV all of them do, a spread of 0.17 eV. By axis, it is first reached at 3.01 eV along a, 3.09 eV along b and 3.18 eV along c.", "Up to 10 eV, the mean ε₂, smoothed by 0.1 eV, has a peak of 6.9 at 5.8 eV.", "Sunlight (AM1.5G) offers 3.3 mA/cm² above the band gap of 2.78 eV, of which a film 500 nm thick on a mirror, with no reflection at its front, absorbs 1.7 by direct transitions. With only the radiative loss of a perfect absorber with that gap, a film's efficiency would be 3.8%.", "Without the coupling, by the same functional and shift, absorption would reach 1 per μm at 3.62 eV, which is 0.25 eV above its band gap of 3.37 eV; the spread between polarisations would be 0.29 eV; the index at 589 nm would be 2.44; the Abbe number would be 17.8; a film's efficiency would be 0.8%.", "The remaining notes are on the crystal's structure and ground state.", "Without spin–orbit coupling, a wide gap in r²SCAN of an oxide of Bi is typically within about 10% of the measured edge of absorption."]}, "run_times": {"this_property": ["HSE06 single point with band energies (22 atoms, 3×3×3 k-mesh, bands at 7 k-points): 21 s on 16 vCPUs (AMD EPYC).", "r²SCAN+SOC single point with band energies (22 atoms, 3×3×3 k-mesh, with a search for the band edges over many further k-points): 15 s on 16 vCPUs (AMD EPYC).", "r²SCAN+SOC single point with independent-particle optics (22 atoms, 4×4×4 k-mesh, 12×12×12 k-mesh for the optics, 368 bands): 14 min on 16 vCPUs (AMD EPYC).", "r²SCAN single point with independent-particle optics (22 atoms, 4×4×4 k-mesh, 12×12×12 k-mesh for the optics, 184 bands): 87 s on 16 vCPUs (AMD EPYC).", "r²SCAN single point with independent-particle optics (22 atoms, 72 k-points, 36-point k-mesh for the optics, 184 bands, k·p interpolation between the k-points): 96 s on 4 vCPUs (AMD EPYC).", "Together these used 4.3 vCPU-hours."]}}